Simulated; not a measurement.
{"formula": "HgBeTe2", "space_group": "I-42d", "property": "pair of antisites", "of": {"defect": "Be and Hg on each other's sites", "charge": 0}, "method": {"name": "r²SCAN+rVV10 supercell, relaxed in a fixed cell", "program": "dft", "known_error": "It wasn't checked against measurement; in our tests larger cells changed it by up to 0.52 eV, and may change it by more where the two atoms aren't neighbours or leave their sites."}, "notes": ["Two nearby atoms of unlike elements, from among Be, Hg and Te, were exchanged in a supercell of 64 atoms that repeats every 12.3 Å, and all atoms were relaxed in the fixed cell.", "Only the neutral defect was calculated, though in a crystal with a gap a charged one may cost less.", "The values leave out spin–orbit coupling.", "The remaining notes are on the crystal's structure and ground state.", "The gap in r²SCAN+rVV10 is typically 20 to 30% too narrow, by our tests.", "With spin–orbit coupling a gap in r²SCAN+rVV10 is usually too narrow, so it needn't be nearer the real one than the gap without."], "values": {"energy_to_exchange_two_nearby_atoms_eV": 0.52}, "structure": {"cell": {"a": 6.127, "c": 11.804}, "sites": [["Hg", "4a", 0, 0, 0], ["Be", "4b", 0, 0, 0.5], ["Te", "8d", 0.3021, 0.25, 0.125]], "relaxed_in": "r²SCAN+rVV10", "starting_structure": "a calculated one from the Alexandria database"}, "ground_state": {"method": "r²SCAN+rVV10", "program": "dft", "energy_above_hull_meV_per_atom": 13, "magnetic_order": "none"}, "notes_on_the_results": {"notes": ["The cheapest pair that stays exchanged is Be–Hg (4.33 Å), whose exchange takes 0.52 eV.", "The mean distance to the atoms that were nearest to each site goes from 2.45 to 2.77 Å with Hg on Be's site (4 Te) and from 2.82 to 2.51 Å with Be on Hg's site (4 Te).", "The crystal's gap in r²SCAN+rVV10 is 1.45 eV, and the swap leaves no level deep in it, and no free electrons or holes.", "A learned potential (PET-OMat) gave DFT its first guesses, and found no other low minimum by pushing the atoms around this pair, leaving aside any in which it goes back. Also relaxed: Be–Hg (4.25 Å), 0.03 eV higher; Be–Te (5.04 Å) from a pushed guess, 4.78 eV higher; Be–Te (4.98 Å), 4.93 eV higher; Be–Te (5.35 Å), 5.30 eV higher; Be–Te (5.04 Å) from its first guess, 5.42 eV higher. Be–Te (2.45 Å) doesn't count, since on relaxing one of the two atoms goes back to its own site. A further pair was relaxed only with that potential, which puts Hg–Te (2.82 Å) higher, though it can misrank them."]}, "run_times": {"this_property": ["The learned potential PET-OMat, relaxations of a supercell with an antisite pair, 2 runs (64 atoms): 41 s (4 defect positions) and 98 s (3 defect positions) on 16 vCPUs (AMD EPYC).", "r²SCAN+rVV10 relaxation in a fixed cell, 9 runs (64 atoms, 9 k-points): from 50 s (5 steps) to 4.9 min (23 steps) on 16 vCPUs (AMD EPYC), summing to 20 min.", "r²SCAN+rVV10 single point, 17 runs (64 atoms): from 63 s (16 k-points) to 1.7 min (9 k-points, spin-polarised) on 16 vCPUs (AMD EPYC), summing to 24 min.", "r²SCAN+rVV10 single point, 2 runs (8 atoms): 6 s (128 k-points) and 8 s (72 k-points) on 4 vCPUs (Intel Xeon 6975P-C).", "Together these used 12 vCPU-hours.", "Its runs, timed or not, include those on the perfect crystal."]}}